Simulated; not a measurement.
{"formula": "Pt2SeS3", "space_group": "C2/m", "property": "one free layer's structure and bands, and the energy to peel it off the crystal", "method": {"name": "r²SCAN+rVV10, with HSE06 for the gap that is marked so", "program": "dft", "known_error": "In our tests its exfoliation energies lay within the wide scatter of measurements for three crystals and 35% under the one measurement for a fourth, the gaps of 11 monolayers were on average a fifth narrower than tunnelling spectra give on a substrate (which itself narrows them), and the ionisation energies of three dichalcogenides were within 0.15 eV of the usual values on a substrate, so that with the narrow gaps their affinities came out 0.4 to 0.6 eV too large, while wide-gap BN's ionisation energy was 1.5 eV too small. Those tests were all without HSE06."}, "notes": ["Here k is in the reciprocal vectors of the layer's cell.", "The layer's other figures leave out spin–orbit coupling.", "The shortest contact between the crystal's layers is Se–Se.", "The layer was relaxed with about 14 Å of vacuum between its images, keeping its symmetry, and wasn't tested for distortions or unstable vibrations. Its cell is converged to about 0.3% by its stress, with any steps made between relaxations in fixed cells.", "The space group and the ground state are the bulk crystal's, as are the sizes of the errors in the later notes, though their warnings about the method hold for the layer too."], "caution": "Some of these results are doubtful; see the notes after them.", "values": {"exfoliation_energy_meV_per_Å2": 18.9, "exfoliation_energy_meV_per_atom": 69, "exfoliation_energy_from_a_better_stacking_meV_per_Å2": 21.5, "layer_band_gap_eV": 1.82, "layer_gap_is_direct": false, "layer_least_direct_gap_eV": 1.92, "layer_valence_top_at": "a point near k = (0.17, 0.06)", "layer_conduction_bottom_at": "a point near k = (0.24, 0.5)", "layer_band_gap_hse06_eV": 2.3, "layer_band_gap_with_spin_orbit_eV": 1.74, "layer_ionisation_energy_eV": 6.38, "layer_electron_affinity_eV": 4.56, "layer_magnetic_order": "none", "layer_thickness_between_outermost_nuclei_Å": 2.93, "layer_strain_when_freed_percent": -0.2, "layer_spacing_in_the_crystal_Å": 5.64, "shortest_contact_between_layers_Å": 3.56}, "structure": {"free_layer": {"layer_group_in_its_standard_setting": "p2_1/m11", "cell": {"a": 3.56, "b": 12.327, "gamma": 90.0}, "columns": ["element", "x", "y", "height_Å"], "atoms": [["Pt", 0.25, 0.6234, -0.078], ["Pt", 0.75, 0.8766, -0.069], ["Pt", 0.25, 0.1234, 0.069], ["Pt", 0.75, 0.3766, 0.078], ["Se", 0.25, 0.7926, -1.466], ["Se", 0.75, 0.2074, 1.466], ["S", 0.75, 0.537, -1.265], ["S", 0.75, 0.0459, -1.223], ["S", 0.25, 0.291, -1.115], ["S", 0.75, 0.709, 1.115], ["S", 0.25, 0.9541, 1.223], ["S", 0.25, 0.463, 1.265]], "relaxed_in": "r²SCAN+rVV10"}, "bulk_crystal": {"cell": {"a": 15.162, "b": 3.567, "c": 12.349, "beta": 131.97}, "sites": [["Pt", "4i", 0.2466, 0, 0.121], ["Pt", "4i", 0.2524, 0, 0.625], ["Se", "4i", 0.1252, 0, 0.1906], ["S", "4i", 0.1465, 0, 0.7059], ["S", "4i", 0.3602, 0, 0.5471], ["S", "4i", 0.3606, 0, 0.0514]], "relaxed_in": "r²SCAN+rVV10", "starting_structure": "a calculated one from the Alexandria database"}}, "ground_state": {"method": "r²SCAN+rVV10", "program": "dft", "energy_above_hull_meV_per_atom": 17, "magnetic_order": "none"}, "notes_on_the_results": {"notes": ["By an estimate from runs of rigid layers, the crystal would gain 2.6 meV/Å² by sliding its layers to another stacking.", "Where the edges lie is less sure than the gap, since other valleys may come close.", "In HSE06, by the DFT code, at the same positions and without spin–orbit coupling, the layer's gap is 2.30 eV, indirect by 0.10 eV. The crystal's gap in HSE06 is 1.45 eV.", "In the DFT code's r²SCAN+rVV10, the layer's gap is 1.74 eV with spin–orbit coupling and 1.82 eV without.", "The remaining notes are on the crystal's structure and ground state.", "At its size, the gap in r²SCAN+rVV10 is typically 20 to 40% too narrow, by our tests, and can be under half the real one."]}, "run_times": {"this_property": ["r²SCAN+rVV10 single point, 12 runs (12 atoms, 189 k-points): 10 to 19 s each on 16 vCPUs, summing to 2.6 min.", "r²SCAN+rVV10 single point, 3 runs (12 atoms, cell with vacuum): from 12 s (14 k-points) to 17 s (27 k-points) on 4 vCPUs (AMD EPYC), summing to 41 s.", "r²SCAN+rVV10 relaxation in a fixed cell, 4 runs (12 atoms, 27 k-points, cell with vacuum): from 9 s (4 steps) to 14 s (5 steps) on 16 vCPUs (AMD EPYC), summing to 46 s.", "r²SCAN+rVV10 single point with band energies, 6 runs (12 atoms, 14 k-points, cell with vacuum): from 14 s (bands at 45 k-points) to 25 s (bands at 53 k-points) on 16 vCPUs, summing to 2.0 min.", "HSE06 single point with band energies (12 atoms, 18 k-points, bands at 10 k-points, cell with vacuum): 39 s on 32 vCPUs (AMD EPYC).", "HSE06 single point with band energies (12 atoms, 81 k-points, bands at 9 k-points): 81 s on 16 vCPUs (Intel Xeon).", "HSE06 single point (12 atoms, 81 k-points): 1.7 min on 16 vCPUs (AMD EPYC).", "r²SCAN+rVV10+SOC single point with band energies (12 atoms, 10 k-points, bands at 17 k-points, cell with vacuum): 35 s on 16 vCPUs (AMD EPYC).", "Together these used 2.8 vCPU-hours."]}}